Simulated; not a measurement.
{"formula": "Rh3Al", "space_group": "I4/mmm", "property": "optical response and colour of a metal", "method": {"name": "r²SCAN", "program": "dft", "known_error": "In our tests on 21 metals, its reflectance near 633 nm missed the measured one by 4 percentage points in the median, but by 19 to 28 in copper, TiN and AuAl₂, and in an earlier test by 38 in VN."}, "notes": ["The spectrum is that of independent particles, without local fields or spin–orbit coupling. The free electrons' damping isn't calculated, but taken as 0.1 eV. The transitions between bands are smeared by 0.1 eV, and their lifetimes, which would smooth peaks and dips, are left out.", "A reflectance is a flat surface's at normal incidence, and the colour is that of its mirror reflection in daylight. They and ε are means over polarisations. The film is free-standing and has that mean ε, and the sunlight is AM1.5G. The sphere is far smaller than the wavelength, and a value for a range is a mean over photon energy.", "The lowest plasmon is taken as the first energy at which ε₁ rises through zero with an ε₂ under 2, or under 5 if that zero is sharp. The strongest peak of energy loss can lie far higher. Over 8 eV ε₁ often grazes zero, so the plasmon can be many eV wide, and another zero could have counted. Its energy hasn't been tested against measurement."], "structure": {"cell": {"a": 3.832, "c": 7.443}, "sites": [["Rh", "2a", 0, 0, 0], ["Rh", "4d", 0, 0.5, 0.25], ["Al", "2b", 0, 0, 0.5]], "relaxed_in": "r²SCAN", "starting_structure": "a calculated one from the Open Quantum Materials Database"}, "values": {"unscreened_plasma_energy_of_free_electrons_eV": 3.27, "least_unscreened_plasma_energy_over_polarisations_eV": 3.17, "polarisation_of_plasmon_and_onset": "none, as they are those of the mean ε", "lowest_plasmon_eV": 22.19, "interband_onset_eV": null, "reflectance_percent": {"450 nm": 63, "550 nm": 63, "633 nm": 68, "650 nm": 69}, "permittivity_at_633_nm": {"ε1": -9.2, "ε2": 35}, "interband_ε2": {"0.5 eV": 90, "0.75 eV": 67, "1 eV": 60, "1.25 eV": 50, "1.5 eV": 50, "2 eV": 34, "3 eV": 22, "5 eV": 5.6}, "plasmonic_quality_−ε1/ε2_at_633_nm": 0.26, "colour_CIELAB": {"L*": 84, "a*": 3, "b*": 1, "C*": 3}, "sunlight_absorbed_by_an_opaque_piece_percent": 33, "daylight_through_a_10_nm_film_percent": 14, "width_of_hyperbolic_range_eV": 0.0, "absorption_of_a_small_sphere_in_water_um2_per_um3": {"400 to 700 nm": 9.8, "700 to 1350 nm": 2.7}, "mean_interband_ε2_from_800_to_2500_nm": 61}, "ground_state": {"method": "r²SCAN", "program": "dft", "energy_above_hull_meV_per_atom": 67, "magnetic_order": "none"}, "notes_on_the_results": {"notes": ["The free electrons' plasma energy is 3.27 eV (3.3 across c and 3.2 along c). The mean ε₁ first rises through zero at 0.55 eV, but with an ε₂ of 91 that is too damped to count as a plasmon. The lowest zero that is sharp, or has little loss, is the plasmon at 22.19 eV.", "The mean ε₂ of the transitions between bands is already over 1 at 0.3 eV, the lowest energy that is looked at, so no onset is given. A clear window, in which it stays under 1 just above the plasmon, is looked for only where the plasmon lies under 5 eV.", "At 633 nm, by axis, ε is −15 + 30i across c and 1.5 + 46i along c. Depending on the polarisation, it reflects 70% across c and 66% along c, a contrast of 4 points.", "The absorption of a small sphere of it in water has no strong, clear peak between 0.5 and 5 eV, but rises to 93 μm² per μm³ by 5 eV. The sphere's plasmon needs ε₁ near −3.5 and a small ε₂.", "From 1.12 eV to 1.98 eV, ε₁ is negative for one polarisation and positive for another, and that is the widest of several such stretches. But to count as hyperbolic it has to be larger in size than ε₂ in both, and no such range is 0.05 eV wide. Within that stretch it comes nearest at 1.65 eV, where ε is −13 + 51i across c and 12 + 48i along c."]}, "run_times": {"this_property": ["r²SCAN single point with independent-particle optics (4 atoms, 1,024 k-points, 61 bands, k·p interpolation between the k-points): 42 s on 4 vCPUs (AMD EPYC)."]}}